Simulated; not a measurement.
{"formula": "Ta3V2W4", "space_group": "P-3m1", "property": "electric field gradients and quadrupole couplings", "method": {"name": "r²SCAN", "program": "dft", "known_error": "In our tests on 74 crystals, 83 quadrupole couplings of various elements lay typically 10% from the measured ones, and within 25% four times in five, though small ones can be far off."}, "notes": ["Spin–orbit coupling is left out, which can move the gradients at and beside Ta and W. In our tests it moved some heavy elements' by next to nothing, and Bi's in Bi₂Se₃ by over half."], "caution": "Some of these results are doubtful; see the notes after them.", "values": {"sites": null}, "structure": {"cell": {"a": 4.498, "c": 8.188}, "sites": [["Ta", "1a", 0, 0, 0], ["Ta", "2d", "1/3", "2/3", 0.4393], ["V", "2d", "1/3", "2/3", 0.7839], ["W", "2c", 0, 0, 0.333], ["W", "2d", "1/3", "2/3", 0.1098]], "relaxed_in": "r²SCAN", "starting_structure": "a calculated one from the Alexandria database"}, "ground_state": {"method": "r²SCAN", "program": "dft", "energy_above_hull_meV_per_atom": 109, "magnetic_order": "none"}, "notes_on_the_results": {"notes": ["The gradients are for atoms at rest. Vzz is the tensor's principal value of largest size, in 10²¹ V/m², and η its asymmetry. C_Q is the size of eQVzz/h, for ⁵¹V, which has spin 7/2 and Q = −52 mb (Stone, IAEA, INDC(NDS)-0833, 2021). A site's number counts its element's sites in the structure's order. None is given as a value, since a gradient at V didn't settle.", "The gradient at V didn't settle, since its Vzz of about +0.17 changes by 0.06 on a coarser mesh of k-points.", "Vzz at other sites: Ta1 +3.24, Ta2 −2.16, W1 −2.10, W2 −0.34. Vzz at W2 is unsure, since it changes much with the k-points.", "At another element's site that isn't called unsure, a coarser mesh of k-points may change the gradient by up to a quarter, or by 0.04 × 10²¹ V/m² where it is small."]}, "run_times": {"this_property": ["r²SCAN single point with electric field gradients, 2 runs (9 atoms): 9 s (3,240 k-points) and 16 s (1,536 k-points) on 16 vCPUs."]}}